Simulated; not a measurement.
{"material": "YSb", "space_group": "Fm-3m (225)", "method": "Plane-wave PAW DFT in our DFT code, on a perfect, fully ordered crystal, which may really be disordered, or stable only at another pressure or temperature. The main method, r²SCAN, relaxed it at 0 K within its space group, and searched its primitive cell for a lower electronic or magnetic state. Its Fermi surface is in r²SCAN, PBEsol, LAK (the meta-GGA of Lebeda, Aschebrock and Kümmel), HSE06 and r²SCAN with spin–orbit coupling, all from that structure and any moments, with no further search. Spin–orbit coupling is left out unless it's named. The interpolated bands were cut into sheets at a row of energies, for a thermal mean at 295 K, and Chambers's formula was summed over the electrons' semiclassical orbits on them, without magnetic breakdown. Except in any section on phonons, the scattering isn't calculated. Every state is assumed to have either the same mean free path λ or the same relaxation time, whose size then cancels from the weak-field Hall coefficient.", "definitions": "The Hall tensor R is that of E = (R B) × J, and is negative for electrons. Its mean is a third of its trace. The Hall density is 1/|eR|, from that mean, and counts the carriers only for a single round pocket. ρλ is the resistivity times an equal path, and its mean is that of the mean conductivity. The Hall mobility is the size of the mean R over the mean resistivity, so in an anisotropic metal it mixes directions. It's left out where the anisotropy is extreme, or puts it above the mobility for every choice of axes. The ballistic conductance is per area of the named plane. x lies along a, y in the plane of a and b, and z at right angles to both.", "tests": "Our tests, as shares of a Hall tensor's largest component (or of 0.5e-10 m³/C, if that is more), for assumed scattering: in the main method, finer meshes and sheets moved about 4,000 metals' tensors at 0 K by a median 0.3%, about one in 100 by over 10%, and the worst by 56%. Our own sum over the triangles stands in for the orbits where the usual sheets failed, where ρλ differs over tenfold between directions, or where the tensors at 0 and 295 K lie very far apart. In PBEsol, VASP with BoltzTraP2 repeated 131 cells of up to 8 atoms within a median 2.5% for equal paths and 5% for equal times, though a tenth were over about 20% off, and the worst 73%. The finer settings moved the mean transverse magnetoresistance at 100 T nm by a median 0.3% of itself and up to 20%, where it's over 0.001%. HSE06's k-mesh is twice as coarse as the others', and neither it nor the phonons' meshes were tested.", "lab_check": "Our Hall coefficients missed their lab check, which was fixed beforehand for equal paths. In 15 nonmagnetic compounds at room temperature, two of them silicides and none an aluminide, the main method's differed from the measured ones by a median 59%, with one sign wrong, and 5 of 14 elements' signs were wrong too. For equal times the compounds' differed by 57%, with no sign wrong. With the phonons' own scattering they differed by 39%, with no sign wrong, in the 14 that gave a value. Most of the measurements are of films or were read off figures, and three doubtful ones were left out. Other studies of three of our worst misses, which we looked for only afterwards, differ from those used by up to tenfold and lie nearer to ours, so these figures may overstate our errors up to twofold.", "series": ["Crystals in Fm-3m with 1 Sb and 1 X in the primitive cell: Hall coefficients", "Crystals in Fm-3m with 1 Y and 1 X in the primitive cell: Hall coefficients"], "doubts": ["Dispersion may matter to its structure, and was left out, so any weakly bound layers or chains may lie too far apart.", "Some of these results are doubtful; see the notes after them."], "with_the_phonons'_scattering": {"method": "The linearised Boltzmann equation was solved at 295 K, at each functional's own 0 K lattice and without spin–orbit coupling, with harmonic phonons and their couplings from density-functional perturbation theory. It leaves out thermal expansion, anharmonicity, defects and all other scattering. The mean free path is ρλ over the resistivity, averaged over three axes.", "doubts": ["Some of these results are doubtful; see the notes after them."], "by_method": {"r²SCAN": {"Hall_coefficient_1e-10_m3_C": 2.29, "resistivity_uohm_cm": 25.4, "mean_free_path_nm": 30.6, "Hall_mobility_cm2_V_s": 9.0, "cell_lengths_A": [6.209, 6.209, 6.209]}, "PBEsol": {"Hall_coefficient_1e-10_m3_C": 6.01, "resistivity_uohm_cm": 18.0, "mean_free_path_nm": 27.6, "Hall_mobility_cm2_V_s": 33.0, "cell_lengths_A": [6.117, 6.117, 6.117]}, "RPBE": {"Hall_coefficient_1e-10_m3_C": 5.2, "resistivity_uohm_cm": 23.8, "mean_free_path_nm": 26.6, "Hall_mobility_cm2_V_s": 22.0, "cell_lengths_A": [6.263, 6.263, 6.263]}}, "the_resistivity's_lab_check": "This method missed its lab check. At room temperature the main method differed from the measured phonon-limited resistivities of 10 compounds by a factor of 1.6 on average (7 too low). Studies of one compound can differ by 70%. It differed from 16 less certain values, most of which include defects' resistance, by a factor of 1.9 on average (15 too low).", "notes_on_the_results": {"doubts": ["In r²SCAN the program puts the Hall tensor's numerical error at over 5%."]}}, "Hall_coefficient_at_295_K_for_assumed_scattering_1e-10_m3_C": {"r²SCAN": {"equal_mean_free_paths": -11.1, "equal_relaxation_times": 6.27}, "PBEsol": {"equal_mean_free_paths": -7.47, "equal_relaxation_times": 0.557}, "LAK": {"equal_mean_free_paths": -10.6, "equal_relaxation_times": 6.33}, "HSE06": {"equal_mean_free_paths": -12.9, "equal_relaxation_times": 8.0}, "r²SCAN with spin–orbit coupling": {"equal_mean_free_paths": -18.9, "equal_relaxation_times": -7.24}}, "its_mean_for_equal_paths": {"sign": "All 5 methods with a value have it negative, though they share that assumption.", "range_across_methods_1e-10_m3_C": 11.4, "as_percent_of_their_mean_size": 94.0, "equal_times_give_the_opposite_sign_in": ["r²SCAN", "PBEsol", "LAK", "HSE06"]}, "by_band_in_r²SCAN_for_equal_paths": {"about": "The bands near the Fermi level, upwards in energy, but for those with next to no part. Two that a screw axis sticks together on a face of the zone count as one.", "bands": [{"percent_of_the_conductivity": 7.7, "part_of_the_mean_Hall_coefficient_1e-10_m3_C": 8.33}, {"percent_of_the_conductivity": 17.3, "part_of_the_mean_Hall_coefficient_1e-10_m3_C": 13.1}, {"percent_of_the_conductivity": 20.2, "part_of_the_mean_Hall_coefficient_1e-10_m3_C": 13.5}, {"percent_of_the_conductivity": 54.8, "part_of_the_mean_Hall_coefficient_1e-10_m3_C": -46.0}]}, "magnetoresistance": {"about": "The rise of the resistivity in a field, in % and to no finer than 0.001, for equal paths. It depends only on the field times the path. A mean is over fields and currents along x, y and z. These values have no lab check.", "transverse_mean": {"r²SCAN": {"100 T nm": 1.8, "1000 T nm": 100.0}, "PBEsol": {"100 T nm": 1.4, "1000 T nm": 78.0}, "LAK": {"100 T nm": 1.8, "1000 T nm": 99.0}, "HSE06": {"100 T nm": 2.0, "1000 T nm": 110.0}, "r²SCAN with spin–orbit coupling": {"100 T nm": 1.5, "1000 T nm": 87.0}}, "longitudinal_mean": {"r²SCAN": {"100 T nm": 0.12, "1000 T nm": 1.7}, "PBEsol": {"100 T nm": 0.11, "1000 T nm": 2.0}, "LAK": {"100 T nm": 0.12, "1000 T nm": 1.7}, "HSE06": {"100 T nm": 0.13, "1000 T nm": 1.6}, "r²SCAN with spin–orbit coupling": {"100 T nm": 0.061, "1000 T nm": 1.3}}}, "Fermi_surface": {"r²SCAN": {"rho_lambda_1e-16_ohm_m2": 77.7, "mean_speed_1e5_m_s": 7.05, "ballistic_conductance_1e15_S_m2": {"(001)": 0.0941, "(110)": 0.0961, "(111)": 0.0981}}, "PBEsol": {"rho_lambda_1e-16_ohm_m2": 55.5, "mean_speed_1e5_m_s": 7.21, "ballistic_conductance_1e15_S_m2": {"(001)": 0.13, "(110)": 0.134, "(111)": 0.137}}, "LAK": {"rho_lambda_1e-16_ohm_m2": 75.2, "mean_speed_1e5_m_s": 7.17, "ballistic_conductance_1e15_S_m2": {"(001)": 0.0971, "(110)": 0.0992, "(111)": 0.101}}, "HSE06": {"rho_lambda_1e-16_ohm_m2": 86.5, "mean_speed_1e5_m_s": 7.44, "ballistic_conductance_1e15_S_m2": {"(001)": 0.0846, "(110)": 0.0863, "(111)": 0.0879}}, "r²SCAN with spin–orbit coupling": {"rho_lambda_1e-16_ohm_m2": 76.7, "mean_speed_1e5_m_s": 7.05, "ballistic_conductance_1e15_S_m2": {"(001)": 0.0957, "(110)": 0.097, "(111)": 0.0988}}}, "at_0_K": {"Hall_coefficient_1e-10_m3_C": {"r²SCAN": {"equal_mean_free_paths": -11.3, "equal_relaxation_times": 6.16}, "PBEsol": {"equal_mean_free_paths": -7.58, "equal_relaxation_times": 0.522}, "LAK": {"equal_mean_free_paths": -10.9, "equal_relaxation_times": 6.24}, "HSE06": {"equal_mean_free_paths": -13.2, "equal_relaxation_times": 7.88}, "r²SCAN with spin–orbit coupling": {"equal_mean_free_paths": -19.7, "equal_relaxation_times": -7.5}}, "largest_change_of_a_component_with_finer_meshes_and_sheets_in_r²SCAN": {"equal_mean_free_paths": {"1e-10_m3_C": 0.017, "percent_of_the_largest_component": 0.2}, "equal_relaxation_times": {"1e-10_m3_C": 0.003, "percent_of_the_largest_component": 0.1}}}, "copper_calculated_likewise": {"Hall_coefficient_at_295_K_1e-10_m3_C": {"with_the_phonons'_scattering": {"r²SCAN": -0.399, "PBEsol": -0.389, "RPBE": -0.477}, "equal_mean_free_paths": {"r²SCAN": -0.357, "PBEsol": -0.358, "LAK": -0.35, "HSE06": -0.375}, "equal_relaxation_times": {"r²SCAN": -0.452, "PBEsol": -0.453, "LAK": -0.444, "HSE06": -0.472}}, "transverse_magnetoresistance_at_100_T_nm_percent": {"r²SCAN": 0.027, "PBEsol": 0.027, "LAK": 0.027, "HSE06": 0.028}}, "structure_in_r²SCAN": {"conventional_cell": {"lengths_A": [6.2092, 6.2092, 6.2092], "angles_deg": [90.0, 90.0, 90.0]}, "primitive_vectors_A": [[0.0, 3.1046, 3.1046], [3.1046, 0.0, 3.1046], [3.1046, 3.1046, 0.0]], "fractional_sites": [["Y", 0.0, 0.0, 0.0], ["Sb", 0.5, 0.5, 0.5]]}, "notes_on_the_results": {"doubts": ["The mean Hall coefficient's sign depends on the scattering: r²SCAN's for equal paths is the opposite of that for equal times and the phonons' own scattering in r²SCAN, PBEsol and RPBE, and so may be wrong.", "In r²SCAN its bands' parts of the mean Hall coefficient for equal paths nearly cancel, so unequal scattering could change even its sign."]}, "run_times": ["r²SCAN relaxation of the crystal, with a search for lower electronic states, in our DFT code (2 atoms): 18 s on 32 vCPUs (AMD EPYC).", "r²SCAN Fermi sheets at 295 K, with their orbits in a magnetic field, in our DFT code (2 atoms): 23 s on 16 vCPUs (AMD EPYC).", "r²SCAN Fermi sheets at 0 K, with their orbits in a magnetic field, in our DFT code, 2 runs (2 atoms): 6 to 9 s each on 16 vCPUs (AMD EPYC, Intel Xeon).", "PBEsol Fermi sheets at 295 K, with their orbits in a magnetic field, in our DFT code (2 atoms): 31 s on 16 vCPUs (Intel Xeon).", "PBEsol Fermi sheets at 0 K, with their orbits in a magnetic field, in our DFT code (2 atoms): 6 s on 16 vCPUs (AMD EPYC).", "LAK Fermi sheets at 295 K, with their orbits in a magnetic field, in our DFT code (2 atoms): 34 s on 16 vCPUs (Intel Xeon).", "LAK Fermi sheets at 0 K, with their orbits in a magnetic field, in our DFT code (2 atoms): 10 s on 16 vCPUs (AMD EPYC).", "HSE06 Fermi sheets at 295 K, with their orbits in a magnetic field, in our DFT code (2 atoms): 48 s on 16 vCPUs (Intel Xeon).", "HSE06 Fermi sheets at 0 K, with their orbits in a magnetic field, in our DFT code (2 atoms): 11 s on 16 vCPUs (Intel Xeon).", "r²SCAN with spin–orbit coupling Fermi sheets at 295 K, with their orbits in a magnetic field, in our DFT code (2 atoms): 50 s on 16 vCPUs (Intel Xeon).", "r²SCAN with spin–orbit coupling Fermi sheets at 0 K, with their orbits in a magnetic field, in our DFT code (2 atoms): 26 s on 16 vCPUs (Intel Xeon).", "r²SCAN phonons and their Hall coefficient, in our DFT code (2 atoms): 785 s on 32 vCPUs (Intel Xeon).", "PBEsol relaxation of the crystal, with a search for lower electronic states, in our DFT code (2 atoms): 11 s on 32 vCPUs (AMD EPYC).", "PBEsol phonons and their Hall coefficient, in our DFT code (2 atoms): 307 s on 32 vCPUs (AMD EPYC).", "RPBE relaxation of the crystal, with a search for lower electronic states, in our DFT code (2 atoms): 24 s on 32 vCPUs (Intel Xeon).", "RPBE phonons and their Hall coefficient, in our DFT code (2 atoms): 552 s on 32 vCPUs (AMD EPYC 9755)."]}